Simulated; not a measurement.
{"formula": "Co2Mn3O8", "space_group": "Pmn2_1", "property": "infrared spectrum", "method": {"name": "r²SCAN+U (U = 2.3 eV on Co and 1.7 eV on Mn), from the harmonic vibrations at Γ and the Born charges, with those charges from Berry phases, and with the electronic permittivity in PBEsol+U (U = 3.32 eV on Co and 3.9 eV on Mn)", "program": "dft", "known_error": "In our tests of r²SCAN on 200 measured infrared and Raman lines of 41 crystals, half of the frequencies were within 1.6% and nine in ten within 7%, soft ones worst, but no intensity was compared with a measurement; none of those tests was on a magnet."}, "notes": ["By symmetry, the optical modes are 16A2, seen in Raman spectra alone; and 22A1 + 15B1 + 22B2, seen in both Raman and infrared spectra.", "Only a few kinds of bond are examined in naming a mode's motion, so it may also stretch others.", "The lines are at their harmonic, transverse frequencies. Stability away from Γ wasn't calculated. Intensities are areas, averaged over directions and for a mole of the formula as it's written. A relative one has the largest as 100, and is null where symmetry forbids the line. Brackets give the direction of the field that is absorbed. Only the main shares of the kinetic energy are given.", "The remaining notes are on the crystal's structure and ground state.", "In our tests on oxides, the gap in r²SCAN with a U missed measured ones by 0.5 eV on average, and was about as often too wide as too narrow.", "r²SCAN+U can choose the wrong magnetic order, or give one to a crystal that really has none."], "caution": "Some of these results are doubtful; see the notes after them.", "structure": {"cell": {"a": 5.745, "b": 4.915, "c": 9.324}, "sites": [["Co", "2a", 0, 0.1712, 0], ["Co", "2a", 0, 0.173, 0.3958], ["Mn", "2a", 0, 0.8235, 0.6826], ["Mn", "4b", 0.2405, 0.6667, 0.1846], ["O", "2a", 0, 0.1582, 0.7901], ["O", "2a", 0, 0.493, 0.5771], ["O", "2a", 0, 0.5411, 0.0706], ["O", "2a", 0, 0.8099, 0.2929], ["O", "4b", 0.2216, 0.016, 0.5657], ["O", "4b", 0.237, 0.655, 0.7881]], "relaxed_in": "r²SCAN+U (U = 2.3 eV on Co and 1.7 eV on Mn)", "starting_structure": "a measured one from the Crystallography Open Database"}, "values": {"infrared_active_lines": 59, "strongest_line_cm-1": 460, "its_intensity_km_per_mol": 1820, "total_intensity_km_per_mol": 10927, "highest_polar_longitudinal_frequency_cm-1": 721, "lines": [{"frequency_cm-1": 70, "symmetry": "A1 (∥ c)", "relative_intensity": 0, "raman_active": true, "kinetic_energy": "Mn 45%, O 32%, Co 23%"}, {"frequency_cm-1": 82, "symmetry": "A2", "relative_intensity": null, "raman_active": true, "kinetic_energy": "Mn 51%, O 33%, Co 16%"}, {"frequency_cm-1": 159, "symmetry": "A2", "relative_intensity": null, "raman_active": true, "kinetic_energy": "Co 77%, O 22%"}, {"frequency_cm-1": 164, "symmetry": "B2 (∥ b)", "relative_intensity": 0, "raman_active": true, "kinetic_energy": "Mn 41%, O 34%, Co 25%"}, {"frequency_cm-1": 173, "symmetry": "B2 (∥ b)", "relative_intensity": 0, "raman_active": true, "kinetic_energy": "Co 71%, O 19%"}, {"frequency_cm-1": 173, "symmetry": "A1 (∥ c)", "relative_intensity": 0, "raman_active": true, "kinetic_energy": "Co 87%"}, {"frequency_cm-1": 176, "symmetry": "B1 (∥ a)", "relative_intensity": 0, "raman_active": true, "kinetic_energy": "Co 64%, Mn 24%"}, {"frequency_cm-1": 189, "symmetry": "B1 (∥ a)", "relative_intensity": 0, "raman_active": true, "kinetic_energy": "O 43%, Co 30%, Mn 27%"}, {"frequency_cm-1": 192, "symmetry": "A1 (∥ c)", "relative_intensity": 2, "raman_active": true, "kinetic_energy": "Co 93%"}, {"frequency_cm-1": 199, "symmetry": "B2 (∥ b)", "relative_intensity": 0, "raman_active": true, "kinetic_energy": "Co 62%, Mn 25%"}, {"frequency_cm-1": 205, "symmetry": "A1 (∥ c)", "relative_intensity": 0, "raman_active": true, "kinetic_energy": "Co 50%, Mn 27%, O 23%"}, {"frequency_cm-1": 213, "symmetry": "A1 (∥ c)", "relative_intensity": 10, "raman_active": true, "kinetic_energy": "Co 41%, O 35%, Mn 24%"}, {"frequency_cm-1": 215, "symmetry": "A2", "relative_intensity": null, "raman_active": true, "kinetic_energy": "Co 48%, Mn 35%, O 17%"}, {"frequency_cm-1": 218, "symmetry": "B1 (∥ a)", "relative_intensity": 0, "raman_active": true, "kinetic_energy": "Mn 36%, O 32%, Co 31%"}, {"frequency_cm-1": 220, "symmetry": "A2", "relative_intensity": null, "raman_active": true, "kinetic_energy": "Mn 50%, O 31%, Co 19%"}, {"frequency_cm-1": 220, "symmetry": "B2 (∥ b)", "relative_intensity": 0, "raman_active": true, "kinetic_energy": "Co 72%, Mn 21%"}, {"frequency_cm-1": 241, "symmetry": "B2 (∥ b)", "relative_intensity": 0, "raman_active": true, "kinetic_energy": "Co 90%"}, {"frequency_cm-1": 247, "symmetry": "B2 (∥ b)", "relative_intensity": 3, "raman_active": true, "kinetic_energy": "Mn 59%, O 21%, Co 20%"}, {"frequency_cm-1": 250, "symmetry": "A1 (∥ c)", "relative_intensity": 5, "raman_active": true, "kinetic_energy": "Mn 44%, Co 33%, O 23%"}, {"frequency_cm-1": 296, "symmetry": "B1 (∥ a)", "relative_intensity": 1, "raman_active": true, "kinetic_energy": "Mn 76%, O 23%"}, {"frequency_cm-1": 297, "symmetry": "A2", "relative_intensity": null, "raman_active": true, "kinetic_energy": "O 50%, Mn 45%"}, {"frequency_cm-1": 297, "symmetry": "A1 (∥ c)", "relative_intensity": 2, "raman_active": true, "kinetic_energy": "O 73%"}, {"frequency_cm-1": 301, "symmetry": "B2 (∥ b)", "relative_intensity": 2, "raman_active": true, "kinetic_energy": "O 81%"}, {"frequency_cm-1": 303, "symmetry": "A2", "relative_intensity": null, "raman_active": true, "kinetic_energy": "Mn 66%, O 31%"}, {"frequency_cm-1": 315, "symmetry": "B1 (∥ a)", "relative_intensity": 4, "raman_active": true, "kinetic_energy": "Mn 44%, O 37%, Co 20%"}, {"frequency_cm-1": 326, "symmetry": "B1 (∥ a)", "relative_intensity": 0, "raman_active": true, "kinetic_energy": "Mn 65%, O 23%"}, {"frequency_cm-1": 330, "symmetry": "A2", "relative_intensity": null, "raman_active": true, "kinetic_energy": "Mn 64%, Co 19%, O 17%"}, {"frequency_cm-1": 349, "symmetry": "B2 (∥ b)", "relative_intensity": 0, "raman_active": true, "kinetic_energy": "O 77%, Mn 19%"}, {"frequency_cm-1": 360, "symmetry": "A1 (∥ c)", "relative_intensity": 0, "raman_active": true, "kinetic_energy": "O 65%, Mn 24%"}, {"frequency_cm-1": 382, "symmetry": "B1 (∥ a)", "relative_intensity": 0, "raman_active": true, "kinetic_energy": "O 90%", "motion": "stretches Co–O"}, {"frequency_cm-1": 392, "symmetry": "A2", "relative_intensity": null, "raman_active": true, "kinetic_energy": "O 86%", "motion": "stretches Co–O"}, {"frequency_cm-1": 394, "symmetry": "B2 (∥ b)", "relative_intensity": 42, "raman_active": true, "kinetic_energy": "O 71%, Mn 27%"}, {"frequency_cm-1": 399, "symmetry": "A1 (∥ c)", "relative_intensity": 1, "raman_active": true, "kinetic_energy": "O 71%, Mn 28%"}, {"frequency_cm-1": 427, "symmetry": "B2 (∥ b)", "relative_intensity": 0, "raman_active": true, "kinetic_energy": "O 52%, Mn 45%"}, {"frequency_cm-1": 440, "symmetry": "A1 (∥ c)", "relative_intensity": 0, "raman_active": true, "kinetic_energy": "O 69%, Mn 28%"}, {"frequency_cm-1": 440, "symmetry": "A2", "relative_intensity": null, "raman_active": true, "kinetic_energy": "O 97%", "motion": "stretches Mn–O"}, {"frequency_cm-1": 442, "symmetry": "B1 (∥ a)", "relative_intensity": 0, "raman_active": true, "kinetic_energy": "O 94%", "motion": "stretches Mn–O"}, {"frequency_cm-1": 445, "symmetry": "B2 (∥ b)", "relative_intensity": 0, "raman_active": true, "kinetic_energy": "Mn 63%, O 37%"}, {"frequency_cm-1": 450, "symmetry": "A1 (∥ c)", "relative_intensity": 0, "raman_active": true, "kinetic_energy": "Mn 66%, O 30%"}, {"frequency_cm-1": 453, "symmetry": "A2", "relative_intensity": null, "raman_active": true, "kinetic_energy": "O 83%, Mn 17%", "motion": "stretches Mn–O"}, {"frequency_cm-1": 458, "symmetry": "A1 (∥ c)", "relative_intensity": 3, "raman_active": true, "kinetic_energy": "O 49%, Mn 47%"}, {"frequency_cm-1": 460, "symmetry": "B1 (∥ a)", "relative_intensity": 100, "raman_active": true, "kinetic_energy": "O 82%, Mn 17%", "motion": "stretches Mn–O"}, {"frequency_cm-1": 468, "symmetry": "B2 (∥ b)", "relative_intensity": 2, "raman_active": true, "kinetic_energy": "O 75%, Mn 23%"}, {"frequency_cm-1": 469, "symmetry": "A1 (∥ c)", "relative_intensity": 0, "raman_active": true, "kinetic_energy": "O 82%, Mn 18%", "motion": "stretches Mn–O"}, {"frequency_cm-1": 475, "symmetry": "B2 (∥ b)", "relative_intensity": 82, "raman_active": true, "kinetic_energy": "O 66%, Mn 32%", "motion": "stretches Mn–O"}, {"frequency_cm-1": 480, "symmetry": "B1 (∥ a)", "relative_intensity": 47, "raman_active": true, "kinetic_energy": "O 83%, Mn 16%", "motion": "stretches Mn–O"}, {"frequency_cm-1": 486, "symmetry": "A2", "relative_intensity": null, "raman_active": true, "kinetic_energy": "O 85%", "motion": "stretches Mn–O"}, {"frequency_cm-1": 498, "symmetry": "B2 (∥ b)", "relative_intensity": 17, "raman_active": true, "kinetic_energy": "O 97%", "motion": "stretches Mn–O"}, {"frequency_cm-1": 500, "symmetry": "A1 (∥ c)", "relative_intensity": 1, "raman_active": true, "kinetic_energy": "O 98%", "motion": "stretches Mn–O"}, {"frequency_cm-1": 517, "symmetry": "B2 (∥ b)", "relative_intensity": 77, "raman_active": true, "kinetic_energy": "O 91%", "motion": "stretches Mn–O"}, {"frequency_cm-1": 524, "symmetry": "A1 (∥ c)", "relative_intensity": 0, "raman_active": true, "kinetic_energy": "O 93%", "motion": "stretches Mn–O"}, {"frequency_cm-1": 525, "symmetry": "A2", "relative_intensity": null, "raman_active": true, "kinetic_energy": "O 88%", "motion": "stretches Mn–O"}, {"frequency_cm-1": 526, "symmetry": "B1 (∥ a)", "relative_intensity": 20, "raman_active": true, "kinetic_energy": "O 91%", "motion": "stretches Mn–O"}, {"frequency_cm-1": 529, "symmetry": "A2", "relative_intensity": null, "raman_active": true, "kinetic_energy": "O 89%", "motion": "stretches Mn–O"}, {"frequency_cm-1": 534, "symmetry": "B1 (∥ a)", "relative_intensity": 54, "raman_active": true, "kinetic_energy": "O 87%", "motion": "stretches Mn–O"}, {"frequency_cm-1": 563, "symmetry": "A1 (∥ c)", "relative_intensity": 15, "raman_active": true, "kinetic_energy": "O 75%, Mn 24%", "motion": "stretches Mn–O and Co–O"}, {"frequency_cm-1": 576, "symmetry": "B2 (∥ b)", "relative_intensity": 10, "raman_active": true, "kinetic_energy": "O 86%", "motion": "stretches Mn–O and Co–O"}, {"frequency_cm-1": 585, "symmetry": "A2", "relative_intensity": null, "raman_active": true, "kinetic_energy": "O 91%", "motion": "stretches Co–O and Mn–O"}, {"frequency_cm-1": 587, "symmetry": "B1 (∥ a)", "relative_intensity": 8, "raman_active": true, "kinetic_energy": "O 89%", "motion": "stretches Mn–O and Co–O"}, {"frequency_cm-1": 592, "symmetry": "A1 (∥ c)", "relative_intensity": 2, "raman_active": true, "kinetic_energy": "O 96%", "motion": "stretches Mn–O"}, {"frequency_cm-1": 595, "symmetry": "B2 (∥ b)", "relative_intensity": 2, "raman_active": true, "kinetic_energy": "O 98%", "motion": "stretches Mn–O and Co–O"}, {"frequency_cm-1": 604, "symmetry": "B1 (∥ a)", "relative_intensity": 2, "raman_active": true, "kinetic_energy": "O 90%", "motion": "stretches Mn–O"}, {"frequency_cm-1": 611, "symmetry": "A1 (∥ c)", "relative_intensity": 8, "raman_active": true, "kinetic_energy": "O 84%", "motion": "stretches Mn–O"}, {"frequency_cm-1": 611, "symmetry": "A2", "relative_intensity": null, "raman_active": true, "kinetic_energy": "O 85%", "motion": "stretches Mn–O"}, {"frequency_cm-1": 619, "symmetry": "A2", "relative_intensity": null, "raman_active": true, "kinetic_energy": "O 95%", "motion": "stretches Mn–O and Co–O"}, {"frequency_cm-1": 628, "symmetry": "B1 (∥ a)", "relative_intensity": 16, "raman_active": true, "kinetic_energy": "O 94%", "motion": "stretches Mn–O"}, {"frequency_cm-1": 630, "symmetry": "B2 (∥ b)", "relative_intensity": 6, "raman_active": true, "kinetic_energy": "O 90%", "motion": "stretches Mn–O and Co–O"}, {"frequency_cm-1": 636, "symmetry": "B2 (∥ b)", "relative_intensity": 12, "raman_active": true, "kinetic_energy": "O 84%, Mn 15%", "motion": "stretches Mn–O and Co–O"}, {"frequency_cm-1": 649, "symmetry": "A1 (∥ c)", "relative_intensity": 9, "raman_active": true, "kinetic_energy": "O 83%, Mn 17%", "motion": "stretches Mn–O and Co–O"}, {"frequency_cm-1": 665, "symmetry": "A1 (∥ c)", "relative_intensity": 26, "raman_active": true, "kinetic_energy": "O 88%", "motion": "stretches Mn–O and Co–O"}, {"frequency_cm-1": 670, "symmetry": "B2 (∥ b)", "relative_intensity": 2, "raman_active": true, "kinetic_energy": "O 95%", "motion": "stretches Co–O and Mn–O"}, {"frequency_cm-1": 674, "symmetry": "A1 (∥ c)", "relative_intensity": 4, "raman_active": true, "kinetic_energy": "O 91%", "motion": "stretches Mn–O and Co–O"}, {"frequency_cm-1": 700, "symmetry": "A1 (∥ c)", "relative_intensity": 1, "raman_active": true, "kinetic_energy": "O 95%", "motion": "stretches Mn–O and Co–O"}, {"frequency_cm-1": 701, "symmetry": "B2 (∥ b)", "relative_intensity": 0, "raman_active": true, "kinetic_energy": "O 90%", "motion": "stretches Mn–O and Co–O"}, {"frequency_cm-1": 721, "symmetry": "B2 (∥ b)", "relative_intensity": 0, "raman_active": true, "kinetic_energy": "O 76%, Mn 24%", "motion": "stretches Mn–O"}]}, "ground_state": {"method": "r²SCAN+U", "program": "dft", "energy_above_hull_meV_per_atom": 0, "magnetic_order": "ferrimagnetic"}, "notes_on_the_results": {"notes": ["HSE06 gave no electronic permittivity. The response to a field didn't converge with the k-points of our usual mesh, and no finer one was run. So PBEsol stood in for HSE06, with a U of 3.32 eV on Co and 3.9 eV on Mn. In our tests PBEsol+U's value was 8 to 34% above HSE06's in seven magnets, and 81% in one with a narrow gap, so it doesn't compare well with another crystal's in HSE06.", "The second strongest line, at 475 cm⁻¹, is 82% as strong as the strongest, so a small error could make them change places.", "The Born charges, as means over directions and each element's atoms, are 2.29 for Co, 4.08 for Mn and −2.10 for O. A line's dipole needn't follow from the mean Born charges, since their principal values run from 1.87 to 3.19 for Co, from 1.90 to 5.94 for Mn and from −3.06 to −0.73 for O."]}, "run_times": {"this_property": ["r²SCAN+U finite-difference Γ-point phonons with their ground state (26 atoms, 72 k-points, spin-polarised): 5.1 min on one H100 GPU.", "r²SCAN+U single point with Berry-phase polarisation, 40 runs (26 atoms, 120 k-points, spin-polarised): 93 s to 6.5 min each on 16 vCPUs, summing to 2.6 h.", "r²SCAN+U single point with Berry-phase polarisation, 7 runs (26 atoms, 120 k-points, spin-polarised): 22 to 33 s each on one H100 GPU, summing to 3.2 min.", "HSE06 single point (26 atoms, 18 k-points, spin-polarised): 3.6 min on 16 vCPUs (AMD EPYC).", "HSE06 DFPT permittivity and Born charges with their ground state (26 atoms, 18 k-points, spin-polarised): 29 min on 32 vCPUs (AMD EPYC).", "PBEsol+U single point, 3 runs (26 atoms, spin-polarised): from 24 s (36 k-points) to 2.7 min (144 k-points) on 4 vCPUs (Intel Xeon), summing to 3.5 min.", "PBEsol+U search for the lowest filling of the orbitals (26 atoms, 12 k-points, spin-polarised, light settings): 2.4 min on 4 vCPUs (Intel Xeon 6975P-C).", "PBEsol+U single point with band energies, 3 runs (26 atoms, 144 k-points, spin-polarised): from 63 s (bands at 10 k-points) to 1.8 min (bands at 4 k-points) on 4 vCPUs, summing to 4.4 min.", "PBEsol+U single point with band energies (26 atoms, 144 k-points, bands at 26 k-points, spin-polarised): 36 s on 16 vCPUs (AMD EPYC).", "PBEsol+U DFPT permittivity and Born charges with their ground state (26 atoms, 90 k-points, 360-point k-mesh for the field's response in a reduced basis, spin-polarised): 21 min on 16 vCPUs (Intel Xeon).", "Together these used 65 vCPU-hours and 8.3 min of an H100."]}}